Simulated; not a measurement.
{"what": "Modifying a surface, as before an etch: added I, on bare Cu(110)", "coverage": "2 I atoms in the cell, which is 2.8 per nm², or 1/4 for each (1×1) cell of the unreconstructed face", "series": "The coverage changes, through 1, 2, 4, 6 and 8 in the cell.", "method": "Plane-wave PAW DFT in our DFT code, with a smooth cutoff centred on 570 eV, a Γ-centred 3×5 mesh, a dipole correction, and Gaussian smearing of 0.2 eV, extrapolated to zero. Slabs and gases were relaxed in r²SCAN+rVV10. RPBE and rev-vdW-DF2 are single points on the r²SCAN+rVV10 structures and lattice, and of those only rev-vdW-DF2 has dispersion. The cell keeps the untreated lattice, so a modified layer can be strained. Energies have no zero-point, thermal or spin–orbit terms, and none is a barrier. Each slab's energy had a search for lower electronic states, spin-polarised ones included. Each gas is the lowest of a few shapes, in each functional's own lowest spin, which needn't be the measured ground state.", "starting_surface": "Cu₆₄, over 71.7 Å². The slab was cut from the bulk crystal, with 8 atomic layers. The lowest 3 are held at the bulk's places.", "search": "Basin hopping with short anneals, on the learned potentials PET-MAD-XS and PET-MAD-S (1.6), which have no spin, tried 8,289 structures, with the added atoms on the surface, in its bonds and beneath it. The lowest structures with other added elements were also tried here, first on a learned potential. The surface's own atoms could move, but none was added or lost. A structure didn't count if a molecule had come off, if two like added atoms had bonded, if one lay among the held atoms, or if it stood over 6 Å above the starting top. DFT calculated 16 of them and relaxed 2, with PET-MAD-S choosing the optimiser's steps. DFT ranked them without spin, apart from the few that had a search for lower states, and then tried 4 of the others again with spin. The lowest in this cell needn't be the real surface's form, nor one that it can reach.", "known_errors": "This kind's check against measurements passed for structures, and missed for energies and levels. In r²SCAN+rVV10, 25 bond lengths of adatoms on metals, Si and Ge were off by a mean 1.3% (0.03 Å), and the commonest site was right in all 30 layers, though for I on Ni(100) the lowest structure was a rebuilt one, and not the measured overlayer. It overbound H, O, Cl and I on metals by a mean 12% of the bond to the free atom (0.41 eV in 14 cases, against a mark of 8%), and by 28% in the four with a halogen. On those 14, rev-vdW-DF2 erred by 12% and RPBE by 5%. They take the lowest calculated coverage, which can be below the measured one. In r²SCAN+rVV10, eight changes of a work function, ionisation energy or electron affinity were off by a mean 38% (0.51 eV, against a mark of 25%), and 11 of 12 measured signs were right. The largest error was 87% (2.6 eV), for O on diamond, where the search found a rebuilt layer that the real surface needn't have. Against nine measured enthalpies of reactions among main-group gases, the bare electronic energies were off by a mean 2% (0.16 eV) in r²SCAN+rVV10, 8% in RPBE, 5% in rev-vdW-DF2 and 2% in HSE06. Against four of tungsten's fluorides, which also lack spin–orbit coupling, r²SCAN+rVV10 overbound by a mean 7% (0.9 eV). Removal energies haven't been checked against measurements, and aren't etch rates. They can jump by several eV between coverages, with how well the hole heals. Of about 1,600 whose remaining atoms another calculation also reached, a fifth were over 10% lower with the rest in its lowest known form. RPBE's removal energies can be far below the others'. In one test each on Si, TiN and HfO₂, relaxing the slabs in RPBE at its own volume raised them by 1, 5 and 19% (up to 0.65 eV), which closed under a fifth of that difference. A second search, twice as hard and from another seed, ended over 0.05 eV a cell above or below the first in 3 of 78 plain overlayers, and in 33 of 76 rebuilt layers. Those 33 differed by a median 3% of the mean reaction energy (0.04 eV), and four by over 10%. On the same structures and one k-point, VASP differed from our DFT code by a mean 0.7% in both 173 reaction energies (0.01 eV) and 100 removal energies (0.03 eV).", "lowest_structure_in_r²SCAN+rVV10": "The added atoms lie on the surface, and break none of its back bonds.", "reaction_energies_eV (negative is downhill)": [{"reaction": "1/2 I₂(g) → I(surface)", "mean_from_the_starting_surface": {"r²SCAN+rVV10": -2.31, "RPBE": -1.44, "rev-vdW-DF2": -1.97}, "methods_on_its_sign": "they agree", "mean_from_1_to_2_in_the_cell": {"r²SCAN+rVV10": -2.36, "RPBE": -1.5, "rev-vdW-DF2": -2.02}}, {"reaction": "I(g) → I(surface)", "mean_from_the_starting_surface": {"r²SCAN+rVV10": -3.36, "RPBE": -2.43, "rev-vdW-DF2": -3.08}, "methods_on_its_sign": "they agree"}, {"reaction": "HI(g) → I(surface) + 1/2 H₂(g)", "mean_from_the_starting_surface": {"r²SCAN+rVV10": -2.26, "RPBE": -1.4, "rev-vdW-DF2": -1.96}, "methods_on_its_sign": "they agree"}], "taking_off_an_atom": {"about": "The energy to take one atom of the surface into the gas, alone or with ligands from within 5 Å. PET-MAD-S ranked up to 12 unlike atoms that have enough within that reach, mostly with only their own and the nearest others, and DFT relaxed what the easiest of those left behind. That had no further search, so each value is an upper bound on its reaction's energy in this cell. A lone atom was taken from a modified site. Bonds and moves are net changes, since a like atom can drop into the hole. Only these products were tried.", "from_this_surface": [{"leaves_as": "Cu(g)", "its_unpaired_electrons_in_r²SCAN+rVV10": 1, "energy_eV": {"r²SCAN+rVV10": 4.42, "RPBE": 3.15, "rev-vdW-DF2": 3.82}, "methods_on_the_sign": "they agree", "bonds_cut": {"Cu–Cu": 7, "Cu–I": 1}, "atoms_tried": 1, "largest_move_of_the_rest_Å": 0.27}, {"leaves_as": "CuI(g)", "its_unpaired_electrons_in_r²SCAN+rVV10": 0, "energy_eV": {"r²SCAN+rVV10": 4.67, "RPBE": 2.87, "rev-vdW-DF2": 3.96}, "methods_on_the_sign": "they agree", "bonds_cut": {"Cu–Cu": 7, "Cu–I": 3}, "its_ligands": "It had 1 of its 1 ligand already.", "atoms_tried": 5, "largest_move_of_the_rest_Å": 0.11}, {"leaves_as": "CuI₂(g)", "its_unpaired_electrons_in_r²SCAN+rVV10": 1, "energy_eV": {"r²SCAN+rVV10": 5.58, "RPBE": 3.26, "rev-vdW-DF2": 4.75}, "methods_on_the_sign": "they agree", "bonds_cut": {"Cu–Cu": 7, "Cu–I": 7}, "its_ligands": "It had 1 of its 2 ligands, and took 1 from other atoms.", "atoms_tried": 2, "largest_move_of_the_rest_Å": 0.11}], "from_the_starting_surface": [{"leaves_as": "Cu(g)", "its_unpaired_electrons_in_r²SCAN+rVV10": 1, "energy_eV": {"r²SCAN+rVV10": 4.51, "RPBE": 3.31, "rev-vdW-DF2": 3.91}, "methods_on_the_sign": "they agree", "bonds_cut": {"Cu–Cu": 7}, "atoms_tried": 3, "largest_move_of_the_rest_Å": 0.06}]}, "the_modified_layer": {"about": "All in r²SCAN+rVV10, as means over each group. For the surface's own atoms, two numbers are the values before and after the modification. Bonds are judged by distance. A back bond joins two of the starting surface's atoms, other than H and terminal groups, and counts as broken once it's 25% longer or another atom has gone into it. ICOHP (more negative for a stronger covalent bond, and not a bond energy) and the bond order ICOBI come from our DFT code's own, still provisional projection, and compare only between bonds of the same elements. Bader's charges are left out where their basins are in doubt. Löwdin's depend on the projection, and show only trends.", "added_atoms": [{"atoms": "2 I, bonded to 4 Cu", "height_over_those_Å": 1.79, "Bader_charge_e": -0.34, "Löwdin_charge_e": -0.34, "I–Cu": {"length_Å": 2.793, "ICOHP_eV": -0.82, "ICOBI": 0.14}}], "lowest_and_highest_added_atom_over_the_starting_top_Å": [1.82, 1.82], "mean_distance_to_the_nearest_like_added_atom_Å": {"I": 5.03}, "the_surface's_atoms": [{"atoms": "8 Cu, bonded to 1 I of the added atoms", "rise_Å": 0.03, "Bader_charge_e": [0.0, 0.07], "change_of_Löwdin_charge_e": 0.09, "back_bonds_an_atom": {"before": 7.0, "kept": 7.0}, "kept_back_bonds": {"to": "Cu", "length_Å": [2.474, 2.494], "ICOHP_eV": [-0.93, -0.9], "ICOBI": [0.142, 0.135]}}], "broken_back_bonds_in_the_cell": 0}, "levels_eV": {"work_function_before_and_after": {"r²SCAN+rVV10": [4.54, 4.47], "RPBE": [4.3, 4.25], "rev-vdW-DF2": [4.73, 4.59]}, "its_change": {"r²SCAN+rVV10": -0.07, "RPBE": -0.05, "rev-vdW-DF2": -0.13}}, "other_structures": {"others_that_r²SCAN+rVV10_relaxed_to_within_0.01_to_0.2_eV_a_cell": 0, "some_with_other_sites_or_bonds (which needn't be the next lowest)": [{"r²SCAN+rVV10_energy_above_this_one_eV_a_cell": 0.62, "added_atoms": "2 I bonded to 3 Cu. Broken bonds of the surface's own: 6. New ones: 4."}]}, "structure": {"about": "Relaxed in r²SCAN+rVV10, in Cartesian Å, and without its 32 deepest atoms.", "cell": [[10.07, 0.0, 0.0], [0.0, 7.121, 0.0], [0.0, 0.0, 28.0]], "added": ["I 1.26 1.78 12.54", "I 6.30 1.78 12.54"], "others": ["Cu 7.55 0.04 10.75", "Cu 7.55 3.52 10.75", "Cu 0.00 0.04 10.75", "Cu 2.51 0.04 10.75", "Cu 2.51 3.52 10.75", "Cu 0.00 3.52 10.75", "Cu 5.04 0.04 10.75", "Cu 5.04 3.52 10.75", "Cu 8.81 5.34 9.67", "Cu 3.78 5.34 9.67", "Cu 1.26 5.34 9.60", "Cu 6.29 5.34 9.60", "Cu 8.81 1.78 9.50", "Cu 3.78 1.78 9.50", "Cu 1.26 1.78 9.46", "Cu 6.29 1.78 9.46", "Cu 7.56 7.09 8.29", "Cu 10.07 7.09 8.29", "Cu 7.56 3.59 8.29", "Cu 10.06 3.59 8.29", "Cu 2.52 7.09 8.29", "Cu 5.03 7.09 8.29", "Cu 2.52 3.59 8.29", "Cu 5.03 3.59 8.29", "Cu 8.81 5.34 7.03", "Cu 3.78 5.34 7.03", "Cu 6.29 5.34 7.03", "Cu 1.26 5.34 7.03", "Cu 6.29 1.78 7.02", "Cu 1.26 1.78 7.02", "Cu 8.81 1.78 7.01", "Cu 3.78 1.78 7.01"]}, "run_times": ["r²SCAN+rVV10 relaxation of the starting surface in our DFT code, with other functionals' single points (64 atoms): 1,625 s on 16 vCPUs (AMD EPYC).", "r²SCAN+rVV10 relaxations of a gas in our DFT code, with other functionals' single points, 7 runs (1 to 3 atoms): 29 to 1,173 s each on 8 vCPUs (AMD EPYC).", "relaxations with the treatment undone, on the learned potential PET-MAD-S (1.6): 21 s on 32 vCPUs (AMD EPYC 9755).", "r²SCAN+rVV10 relaxations of the surfaces that products leave behind, in our DFT code, with other functionals' single points, 2 runs (63 to 64 atoms): 877 to 4,286 s each on 32 vCPUs (AMD EPYC, AMD EPYC 9755).", "basin hopping on the learned potentials PET-MAD-XS and PET-MAD-S (1.6), 2 runs (66 atoms): 510 to 648 s each on 16 vCPUs (AMD EPYC, Intel Xeon).", "r²SCAN+rVV10 relaxations of a coverage's candidates in our DFT code, with other functionals' single points, 2 runs (66 atoms): 1,327 to 3,702 s each on 32 vCPUs (Intel Xeon).", "relaxations with a learned potential, and not DFT (66 atoms): 1 s on one shared H100."]}